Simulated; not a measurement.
{"material": "amorphous SiO₂/largely crystalline HfO₂ with an oxide layer of 75% Ac and 25% Pm", "family": "dipole layers between amorphous silica and largely crystalline hafnia", "design": {"dopant": "Ac", "codopant": "Pm", "share": 25}, "added_cations_1e14_per_cm2": {"Ac": 5.44, "Pm": 1.81}, "method": "Learned potentials made this structure. NEP89 quenched the two films, and PET-MAD relaxed them, and then, with every mass set to 25 u, melted the middle of the stack at 5000 K, held it at 3200 K for 4.5 ps, cooled it to 1400 K in 9 ps and then to 100 K, and relaxed it. r²SCAN in our DFT code at 500 eV (PAW, Γ point, dipole correction) then relaxed it for up to 12 steps, towards 0.12 eV/Å. Atoms tagged 0 stayed where the potentials put them, and those tagged 2 moved as one body. The undoped stacks' and crystalline oxides' values were calculated beforehand in our DFT code, with the same PAW files. A threshold shift is the vacuum step of a blank, which is the same stack with a layer of HfO₂, less this stack's. The learned potential is poor for open 4f shells, so it melted La in place of Pm, and only the DFT relaxation tells the two apart. There Pm is trivalent, with its 4f electrons held in the core, so their levels are left out of the gap.", "check_against_measurements": "This method missed its check: for six elements, differences between mean shifts were 0.32 V off, where 0.25 was allowed and predicting no change gives 0.44. That supports a large change's direction, and not its size. The other quantities are unchecked. No measured shift was compared for Ac. No measured shift was compared for Pm.", "limits": "There is no silicon channel, gate metal or fixed charge, and the layer was put at the interface by hand. The potentials have no explicit long-range electrostatics. PET-MAD's energies favour large dipoles more than r²SCAN's do, so it probably exaggerates differences between layers. The slab's free faces can set its gap. The melt's height is fixed by an assumed volume for each oxide, which the added thickness mostly repeats.", "note": "This is one small glass. Its step scatters from glass to glass by 0.6 to 1.2 V, depending on the layer, so only the mean of many is a prediction. A state's shares are as our DFT code divides it among the atoms, and another division would give other shares.", "caution": "Some of these results are doubtful; see the notes after them.", "zero_of_the_shifts": "The blank only adds HfO₂ to HfO₂, which should shift nothing, yet its vacuum step lies 0.26 ± 0.05 V from that of the stack with no layer, for an unknown cause. So the zero of these shifts is unsure by about that much, and those from the blank were mostly more negative than the measured ones.", "threshold_shift_of_all_cells_V": {"mean": -0.536, "standard_error": 0.059, "cells": 127, "mean_from_the_stack_with_no_layer": -0.267}, "r2SCAN": {"vacuum_step_hafnia_less_silica_eV": 0.342, "slab_gap_eV": 2.63, "highest_filled_state_shares": {"O": 0.95, "Si": 0.03, "Hf": 0.01, "Ac": 0.01, "Pm": 0.0}, "lowest_empty_state_shares": {"O": 0.5, "Si": 0.49, "Hf": 0.0, "Ac": 0.0, "Pm": 0.0}, "threshold_shift_V": -1.631, "largest_force_left_eV_per_angstrom": 0.107, "dopants": {"Ac": {"effective_coordination_number": 6.56, "oxygen_bond_angstrom": 2.587, "share_of_its_oxygens_on_Si": 0.47, "share_of_its_oxygens_on_Hf": 0.59}, "Pm": {"effective_coordination_number": 5.15, "oxygen_bond_angstrom": 2.352, "share_of_its_oxygens_on_Si": 0.2, "share_of_its_oxygens_on_Hf": 0.8}}, "Si_O_Si_bridges": 42, "oxygens_on_one_Si": 11, "O_O_bonds": 0}, "structure_from_the_learned_potentials": {"cell_angstrom": [10.5, 10.5, 30.0], "elements": "O O O Si O Si Si Si Si O O O Si O O Si O O Si O Si O O Si O Si O Si O Si O O O O O Si O O Si O Si O O O O O O Si O O O O O O O Si O Si Si Si Si O Si O O O O O Si O O O O Hf O Hf Hf O O O O O O O O O Hf Hf O O O Hf O Hf O O O O Hf O Hf O O O Hf O Hf Hf O O O O Hf Hf Hf O Hf Hf O Hf O O O Hf Hf Hf O O O Hf O Hf O O O O O O O O Hf O O O Ac O Ac O O Ac O O O O Ac O O O Pm Ac Ac O Pm O", "tags": "10100111100101111100001100001000111111010101001000010001111010110101010022122122122221112121112222212211211121221221111211112212122111212111122211111111111111111111", "positions_angstrom": [[2.317, 4.28, 10.617], [8.64, 5.703, 7.712], [2.309, 9.824, 9.332], [5.654, 4.928, 6.902], [6.681, 10.021, 9.012], [6.166, 0.994, 9.232], [0.874, 9.28, 13.72], [2.222, 7.19, 12.249], [1.314, 4.642, 9.371], [6.353, 4.644, 8.349], [8.553, 8.902, 7.594], [8.562, 0.584, 12.493], [1.719, 0.686, 8.693], [5.482, 4.078, 15.195], [9.032, 6.132, 11.498], [9.198, 9.856, 11.715], [6.136, 1.511, 10.698], [0.205, 9.668, 12.252], [2.967, 1.622, 6.124], [2.766, 3.223, 5.813], [8.082, 9.222, 9.091], [2.188, 3.916, 8.182], [7.834, 7.765, 9.718], [2.294, 2.684, 11.101], [8.873, 7.211, 5.565], [7.969, 4.474, 8.559], [9.904, 9.843, 5.553], [2.728, 4.519, 6.766], [1.342, 6.005, 12.829], [0.227, 0.651, 6.094], [0.451, 7.987, 6.934], [4.494, 1.259, 5.63], [9.547, 3.776, 12.472], [9.099, 10.015, 10.076], [7.989, 4.258, 10.152], [2.863, 8.316, 9.574], [1.576, 1.71, 9.979], [6.325, 6.756, 11.502], [8.563, 2.838, 6.171], [1.743, 2.659, 12.6], [8.208, 5.837, 6.141], [5.884, 3.412, 12.691], [2.876, 1.287, 7.718], [5.003, 1.06, 13.296], [8.455, 3.114, 7.785], [5.592, 3.574, 6.037], [2.203, 8.453, 13.283], [9.53, 8.482, 6.38], [0.432, 0.506, 7.709], [6.58, 5.996, 6.094], [1.726, 0.815, 5.432], [1.911, 7.639, 10.715], [4.114, 5.325, 7.028], [0.811, 6.047, 8.721], [7.326, 1.817, 5.756], [7.848, 7.211, 11.241], [3.892, 2.367, 11.205], [5.221, 2.055, 12.078], [5.003, 7.714, 11.693], [1.43, 6.865, 7.469], [6.742, 3.752, 14.142], [1.761, 5.754, 6.318], [9.289, 4.528, 11.118], [10.406, 4.139, 9.978], [8.563, 4.352, 5.485], [3.816, 6.695, 12.283], [5.712, 1.647, 7.869], [4.366, 8.239, 10.223], [5.797, 2.002, 6.298], [8.309, 8.515, 12.15], [2.737, 7.598, 8.099], [9.898, 2.016, 5.79], [8.132, 3.042, 22.755], [9.606, 10.041, 24.139], [6.871, 8.457, 20.948], [9.608, 3.041, 24.14], [1.768, 8.291, 23.036], [5.25, 8.702, 18.926], [0.402, 4.789, 24.507], [2.882, 6.541, 22.752], [10.371, 2.941, 16.276], [5.602, 6.543, 22.558], [8.46, 1.292, 24.568], [3.209, 4.791, 24.566], [8.13, 6.544, 22.756], [4.246, 6.342, 19.91], [5.969, 2.94, 20.29], [6.279, 8.423, 17.149], [0.401, 8.292, 24.51], [6.87, 6.484, 18.482], [5.601, 10.042, 22.559], [5.56, 10.104, 20.362], [0.33, 9.352, 18.109], [0.454, 6.444, 20.432], [0.355, 3.04, 22.552], [5.65, 1.291, 24.515], [2.884, 3.042, 22.751], [8.461, 8.294, 24.568], [4.355, 3.04, 24.142], [2.736, 2.652, 15.376], [7.019, 1.293, 23.043], [3.208, 1.292, 24.565], [1.477, 5.078, 15.4], [1.608, 1.459, 20.809], [7.02, 4.792, 23.042], [2.815, 0.495, 17.679], [6.101, 6.669, 20.357], [3.146, 1.448, 19.379], [0.352, 10.04, 22.553], [6.775, 4.823, 20.887], [0.353, 6.542, 22.553], [8.462, 4.794, 24.567], [9.457, 9.054, 16.629], [7.017, 8.293, 23.045], [1.771, 4.79, 23.036], [1.725, 3.132, 18.75], [3.05, 4.881, 19.354], [5.763, 4.986, 17.0], [7.932, 4.694, 16.807], [4.352, 10.041, 24.143], [1.35, 8.229, 20.784], [9.871, 4.672, 19.452], [1.59, 4.724, 20.932], [1.685, 3.618, 16.684], [1.77, 1.292, 23.036], [9.606, 6.542, 24.139], [9.28, 7.248, 19.776], [5.65, 4.791, 24.512], [3.703, 4.507, 17.483], [4.353, 6.54, 24.142], [5.605, 3.041, 22.558], [8.794, 5.879, 18.213], [9.512, 1.762, 19.468], [6.921, 1.201, 20.939], [3.208, 8.291, 24.564], [3.566, 10.172, 20.304], [0.401, 1.292, 24.507], [4.002, 3.26, 20.188], [7.707, 8.277, 15.69], [8.004, 9.463, 18.062], [0.311, 2.968, 20.308], [2.88, 10.042, 22.752], [8.13, 10.042, 22.755], [5.649, 8.291, 24.517], [8.287, 2.155, 17.271], [7.556, 2.438, 14.671], [9.71, 5.97, 14.551], [10.357, 8.435, 14.64], [9.752, 6.91, 16.871], [6.909, 10.035, 14.107], [5.364, 8.882, 12.676], [6.351, 3.567, 18.448], [7.615, 5.065, 13.969], [5.222, 6.833, 16.528], [9.555, 9.744, 20.125], [1.694, 6.334, 18.832], [1.34, 0.119, 14.464], [5.436, 9.896, 16.081], [3.467, 0.491, 15.411], [10.114, 1.952, 13.938], [3.13, 4.484, 13.766], [9.041, 0.331, 15.736], [2.635, 8.59, 18.797], [5.204, 1.246, 19.19]]}, "structure_after_r2SCAN": {"cell_angstrom": [10.5, 10.5, 30.0], "elements": "O O O Si O Si Si Si Si O O O Si O O Si O O Si O Si O O Si O Si O Si O Si O O O O O Si O O Si O Si O O O O O O Si O O O O O O O Si O Si Si Si Si O Si O O O O O Si O O O O Hf O Hf Hf O O O O O O O O O Hf Hf O O O Hf O Hf O O O O Hf O Hf O O O Hf O Hf Hf O O O O Hf Hf Hf O Hf Hf O Hf O O O Hf Hf Hf O O O Hf O Hf O O O O O O O O Hf O O O Ac O Ac O O Ac O O O O Ac O O O Pm Ac Ac O Pm O", "tags": "10100111100101111100001100001000111111010101001000010001111010110101010022122122122221112121112222212211211121221221111211112212122111212111122211111111111111111111", "positions_angstrom": [[2.252, 4.245, 10.618], [8.64, 5.703, 7.712], [2.382, 9.869, 9.309], [5.654, 4.928, 6.902], [6.681, 10.021, 9.012], [6.086, 0.956, 9.24], [0.773, 9.257, 13.699], [2.138, 7.245, 12.166], [1.284, 4.634, 9.364], [6.353, 4.644, 8.349], [8.553, 8.902, 7.594], [8.465, 0.649, 12.331], [1.719, 0.686, 8.693], [5.207, 4.167, 14.94], [8.998, 6.174, 11.412], [9.138, 9.883, 11.671], [6.054, 1.457, 10.708], [0.135, 9.743, 12.243], [2.967, 1.622, 6.124], [2.766, 3.223, 5.813], [8.082, 9.222, 9.091], [2.188, 3.916, 8.182], [7.786, 7.761, 9.67], [2.202, 2.62, 11.014], [8.873, 7.211, 5.565], [7.969, 4.474, 8.559], [9.904, 9.843, 5.553], [2.728, 4.519, 6.766], [1.213, 6.057, 12.628], [0.227, 0.651, 6.094], [0.451, 7.987, 6.934], [4.494, 1.259, 5.63], [9.57, 3.864, 12.46], [9.136, 9.994, 10.026], [7.961, 4.25, 10.147], [2.871, 8.346, 9.538], [1.399, 1.721, 9.9], [6.272, 6.761, 11.448], [8.563, 2.838, 6.171], [1.714, 2.547, 12.513], [8.208, 5.837, 6.141], [5.576, 3.468, 12.472], [2.876, 1.287, 7.718], [4.68, 1.15, 13.209], [8.455, 3.114, 7.785], [5.592, 3.574, 6.037], [2.108, 8.457, 13.246], [9.53, 8.482, 6.38], [0.432, 0.506, 7.709], [6.58, 5.996, 6.094], [1.726, 0.815, 5.432], [1.861, 7.745, 10.645], [4.114, 5.325, 7.028], [0.811, 6.047, 8.721], [7.326, 1.817, 5.756], [7.788, 7.23, 11.201], [3.764, 2.207, 10.899], [4.992, 2.054, 11.943], [4.953, 7.725, 11.59], [1.43, 6.865, 7.469], [6.473, 3.822, 13.895], [1.761, 5.754, 6.318], [9.264, 4.568, 11.094], [10.347, 4.156, 9.914], [8.563, 4.352, 5.485], [3.735, 6.755, 12.184], [5.712, 1.647, 7.869], [4.382, 8.189, 10.087], [5.797, 2.002, 6.298], [8.25, 8.544, 12.085], [2.737, 7.598, 8.099], [9.898, 2.016, 5.79], [7.638, 3.141, 22.453], [9.112, 10.14, 23.838], [6.407, 8.561, 20.655], [9.114, 3.14, 23.838], [1.275, 8.39, 22.734], [4.792, 8.787, 18.614], [-0.092, 4.888, 24.205], [2.388, 6.64, 22.45], [10.005, 3.266, 15.954], [5.109, 6.642, 22.256], [7.967, 1.391, 24.266], [2.716, 4.89, 24.264], [7.636, 6.643, 22.454], [3.789, 6.479, 19.686], [5.533, 3.026, 19.983], [5.912, 8.517, 16.871], [-0.093, 8.391, 24.208], [6.403, 6.55, 18.202], [5.108, 10.14, 22.257], [5.087, 10.19, 20.05], [-0.011, 9.397, 17.923], [0.025, 6.558, 20.123], [-0.138, 3.139, 22.25], [5.156, 1.39, 24.213], [2.39, 3.14, 22.449], [7.968, 8.392, 24.266], [3.862, 3.139, 23.84], [2.367, 2.747, 15.234], [6.525, 1.391, 22.742], [2.715, 1.391, 24.263], [1.323, 5.292, 15.222], [1.151, 1.546, 20.527], [6.527, 4.891, 22.74], [2.43, 0.502, 17.444], [5.652, 6.78, 20.072], [2.698, 1.534, 19.102], [-0.141, 10.139, 22.251], [6.307, 4.923, 20.593], [-0.14, 6.641, 22.251], [7.968, 4.893, 24.265], [9.133, 9.096, 16.428], [6.523, 8.392, 22.743], [1.277, 4.888, 22.734], [1.322, 3.225, 18.484], [2.644, 5.013, 19.111], [5.405, 5.116, 16.743], [7.533, 4.834, 16.507], [3.859, 10.14, 23.841], [0.913, 8.324, 20.518], [9.465, 4.751, 19.143], [1.146, 4.834, 20.639], [1.354, 3.822, 16.463], [1.276, 1.39, 22.734], [9.112, 6.641, 23.837], [8.807, 7.306, 19.547], [5.157, 4.889, 24.21], [3.367, 4.634, 17.266], [3.86, 6.639, 23.84], [5.111, 3.139, 22.256], [8.351, 5.966, 17.976], [9.086, 1.86, 19.194], [6.462, 1.283, 20.641], [2.714, 8.39, 24.262], [3.108, 10.262, 20.037], [-0.093, 1.391, 24.205], [3.576, 3.364, 19.894], [7.391, 8.387, 15.454], [7.638, 9.508, 17.824], [-0.119, 3.065, 20.014], [2.387, 10.14, 22.45], [7.636, 10.141, 22.453], [5.155, 8.39, 24.215], [7.933, 2.311, 16.964], [7.233, 2.483, 14.434], [9.476, 5.933, 14.416], [10.199, 8.431, 14.553], [9.386, 6.972, 16.704], [6.714, 10.218, 13.933], [5.287, 8.987, 12.445], [5.991, 3.629, 18.163], [7.355, 5.104, 13.631], [4.896, 6.93, 16.157], [9.083, 9.877, 19.892], [1.294, 6.456, 18.539], [1.251, 0.069, 14.473], [5.15, 10.053, 15.871], [3.247, 0.673, 15.296], [10.055, 1.913, 13.838], [2.982, 4.557, 13.606], [8.832, 0.396, 15.524], [2.142, 8.729, 18.572], [4.736, 1.343, 18.898]]}, "notes_on_the_results": {"known_limit": "Where our DFT code holds a lanthanide's 4f shell in the core, it uses pslibrary's PAW files with an added f projector. That projector was set by agreement with VASP, so a repeat in VASP isn't wholly independent. "}, "run_times": ["melt and quench of 2 cells with the learned potential PET-MAD, 64 runs (164 atoms): 2,032 to 6,404 s each on 4 vCPUs (AMD EPYC, Intel Xeon).", "r²SCAN relaxation in our DFT code, 127 runs (164 atoms): 385 to 2,608 s each on 16 vCPUs (AMD EPYC, Intel Xeon).", "HSE06 single point in our DFT code, 4 runs (164 atoms): 927 to 1,540 s each on 16 vCPUs (AMD EPYC)."]}